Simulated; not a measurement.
{"formula": "Tb2FeSi2", "space_group": "C2/m", "property": "magnetic ordering temperature, exchange couplings and magnons", "method": {"name": "r²SCAN linear response, with a classical Monte Carlo", "program": "Our DFT code and UppASD 6.0.2"}, "notes": ["The spins are turned slightly, with all the electrons free to relax, and the energy is mapped on E = −Σ J e·e over pairs of unit vectors, so a positive J favours parallel spins.", "The response is on a k-mesh of 270 points, with 212 empty bands and a smearing of 0.1 eV.", "The model leaves out anisotropy, which can hold a collinear order against a small gain.", "The Curie–Weiss temperature is much rougher than an ordering temperature, and can have the wrong sign where couplings compete.", "A coupling's neighbours are the number of such pairs that an atom of its first site has, on average.", "The remaining notes are on the crystal's structure and ground state.", "Tb is calculated as trivalent, with its 4f electrons held in the core, so their moment and levels are left out. Its PAW file is pslibrary's, regenerated with an added f projector that was set by agreement with VASP.", "r²SCAN puts the magnetic metals Cr, Fe and Co too low in energy beside many of their compounds, so one that has been made can seem unstable, most of all where that element is among its competing phases.", "r²SCAN can give a metal moments that are too large, or that the real one lacks, and can choose the wrong order."], "caution": "Some of these results are doubtful; see the notes after them.", "structure": {"cell": {"a": 10.576, "b": 4.18, "c": 10.085, "beta": 118.67}, "sites": [["Tb", "4i", -0.0013, 0, 0.1728], ["Tb", "4i", 0.1889, 0, 0.6077], ["Fe", "4i", 0.2743, 0, 0.1316], ["Si", "4i", 0.3498, 0, 0.936], ["Si", "4i", 0.4948, 0, 0.6207]], "relaxed_in": "r²SCAN", "starting_structure": "a measured one from the Crystallography Open Database"}, "values": {"neel_temperature_without_4f_moments_K": null, "mean_field_temperature_without_4f_moments_K": null, "curie_weiss_temperature_without_4f_moments_K": -356, "model_keeps_the_order": false, "magnon_bandwidth_meV": null, "mean_spins_within_spheres_μB": {"Fe": 2.42}, "chief_couplings": [{"pair": "Fe–Fe", "distance_Å": 3.22, "neighbours": 1, "spins": "opposed", "J_meV": -48.0}, {"pair": "Fe–Fe", "distance_Å": 3.22, "neighbours": 1, "spins": "parallel", "J_meV": 20.0}, {"pair": "Fe–Fe", "distance_Å": 4.18, "neighbours": 2, "spins": "opposed", "J_meV": -30.4}, {"pair": "Fe–Fe", "distance_Å": 5.69, "neighbours": 2, "spins": "parallel", "J_meV": 9.7}, {"pair": "Fe–Fe", "distance_Å": 5.69, "neighbours": 2, "spins": "opposed", "J_meV": 4.6}, {"pair": "Fe–Fe", "distance_Å": 6.48, "neighbours": 1, "spins": "opposed", "J_meV": -6.0}, {"pair": "Fe–Fe", "distance_Å": 6.59, "neighbours": 1, "spins": "opposed", "J_meV": -11.3}, {"pair": "Fe–Fe", "distance_Å": 6.59, "neighbours": 1, "spins": "opposed", "J_meV": -8.2}, {"pair": "Fe–Fe", "distance_Å": 6.63, "neighbours": 1, "spins": "opposed", "J_meV": -6.0}, {"pair": "Fe–Fe", "distance_Å": 6.73, "neighbours": 1, "spins": "opposed", "J_meV": -5.5}, {"pair": "Fe–Fe", "distance_Å": 6.73, "neighbours": 1, "spins": "parallel", "J_meV": -3.9}, {"pair": "Fe–Fe", "distance_Å": 7.84, "neighbours": 1, "spins": "parallel", "J_meV": 4.5}, {"pair": "Fe–Fe", "distance_Å": 7.84, "neighbours": 1, "spins": "parallel", "J_meV": 1.9}]}, "ground_state": {"method": "r²SCAN", "program": "our DFT code", "energy_above_hull_meV_per_atom": 28, "magnetic_order_without_4f_moments": "antiferromagnetic"}, "notes_on_the_results": {"notes": ["In this calculation it is a metal. The 4f spins of Tb are left out, since those electrons are held in the core. So these results are for the other spins alone. In the real crystal the 4f spins couple to those, which can change the order, its temperature and its magnons, most where the other spins' own couplings are weak.", "All of one atom's couplings add up to: Fe +177 meV. In such a sum each counts as positive where it favours this order. The model fades them out between 7 and 14 Å, and each sum is of the faded ones, though the chief couplings are given whole. Pairs that the crystal's symmetry relates have different couplings in this order, which no Heisenberg model on a rigid lattice would give. One cause may be that the order strains the cell, so that the pairs' lengths differ from those listed by up to 0.05 Å. The couplings are therefore averaged for all but the magnons, and then add up to: Fe +93.2 meV. In the model, parallel spins lie 93 meV per spin above this order, with the structure held.", "Cooled in UppASD, the model ends in a spiral or canted state, 0.95 meV per spin below this order. That gain is 2.0% of the cooled state's energy. In that state the Fe–Fe pairs at 3.22 Å that are opposed in this order have a mean cosine of +0.08, and the Fe–Fe pairs at 5.69 Å that are opposed in this order have a mean cosine of +0.11.", "In a classical Monte Carlo (UppASD) the cooled state orders at 178 K, against 366 K in mean field. Since that state isn't the collinear order that was calculated, neither of its temperatures is given as a value. Couplings from small turns may not hold so far from the calculated order, so they suggest only that turning some spins would lower it.", "The remaining notes are on the crystal's structure and ground state.", "In its magnetic order, a distortion shifts atoms by up to 0.03 Å, which is averaged out in the structure that is given."]}, "run_times": {"this_property": ["Our DFT code, r²SCAN single point (20 atoms, 40 k-points, spin-polarised, light settings): 12 s on 16 vCPUs (AMD EPYC).", "Our DFT code, r²SCAN single point with exchange couplings (20 atoms, 270 k-points, spin-polarised): 86 min on 32 vCPUs (AMD EPYC).", "UppASD, classical Heisenberg Monte Carlo temperature scan with the model's ground state and spin waves (4 spins and 246 couplings per cell, supercells of some thousands of spins): 4.5 min on 16 vCPUs (AMD EPYC).", "Together these used 47 vCPU-hours."]}}